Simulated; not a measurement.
{"formula": "PuMn2Si2", "space_group": "I4/mmm", "property": "Bader charges", "method": {"name": "r²SCAN, with Bader's analysis of the density", "program": "our DFT code", "known_error": "In our tests on over 100 crystals, our DFT code's and VASP's mean charges of an element differed by 0.01 e in the median, and by about 0.3 e at most, in perchlorates, where our DFT code's match a calculation with all the electrons."}, "notes": ["A Bader charge is not an oxidation state: in a salt it's usually smaller, and in an alloy it also counts how the atoms share the space.", "Our own script averages the atoms' charges, and gives any maximum of the density on a bond between two like atoms of a non-metal or metalloid to those atoms.", "Electrons between the atoms, as in an electride, count as an atom's unless the density has a maximum there.", "The values leave out spin–orbit coupling.", "The remaining notes are on the crystal's structure and ground state.", "A partly filled 5f shell has several states in r²SCAN, and a calculation can end in one that is up to 0.1 eV per atom above the lowest, with another gap and another ranking of the magnetic orders. In our tests, r²SCAN's volumes for metals with moments on plutonium ran from 6% too small to 10% too large.", "The ground state's moments on plutonium are the spins alone, without the orbital moments that spin–orbit coupling brings. The real moments on plutonium, and their order, may be quite different, and in many such metals they vanish.", "DFT can miss strong correlation in the 5f bands of plutonium, so the real states at the Fermi level may be quite different.", "r²SCAN can give a metal moments that are too large, or that the real one lacks, and can choose the wrong order.", "r²SCAN's large moments on Mn made several metals' volumes over 5% too large in our tests."], "caution": "The crystal's structure or ground state is in some doubt; see the notes after the results.", "structure": {"cell": {"a": 4.015, "c": 10.503}, "sites": [["Pu", "2a", 0, 0, 0], ["Mn", "4d", 0, 0.5, 0.25], ["Si", "4e", 0, 0, 0.3873]], "relaxed_in": "r²SCAN", "starting_structure": "a calculated one from the Materials Project"}, "values": {"mean_charges_e": {"Pu": 1.32, "Mn": 0.32, "Si": -0.98}, "mean_basin_volumes_Å3": {"Pu": 20.4, "Mn": 13.3, "Si": 18.8}}, "ground_state": {"method": "r²SCAN", "program": "our DFT code", "energy_above_hull_meV_per_atom": 0, "magnetic_order": "antiferromagnetic"}, "notes_on_the_results": {"notes": ["The remaining notes are on the crystal's structure and ground state.", "In its magnetic order, a distortion strains the crystal by up to 2.2% and shifts atoms by up to 0.04 Å, which is averaged out in the structure that is given.", "Spin–orbit coupling takes the ground state's density of states at the Fermi level from 0.39 to 0.25 per eV per atom."]}, "run_times": {"this_property": ["Our DFT code, r²SCAN single point with Bader charges (10 atoms, 648 k-points, spin-polarised): 45 s on 16 vCPUs (AMD EPYC)."]}}